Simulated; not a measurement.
{"formula": "Cs3InP2", "space_group": "P-1", "property": "spin–orbit splittings at the band edges", "method": {"name": "r²SCAN with spin–orbit coupling", "program": "dft", "known_error": "In our tests on 11 semiconductors with no atom heavier than tellurium, r²SCAN's split-off energies were typically 5% under the measured ones (in Carrier and Wei, arXiv:cond-mat/0403409), while its gaps are usually too narrow, and its spin splittings have had only one test against measurement (Sakano et al., arXiv:1205.3005)."}, "notes": ["The bands, and so the gap, were made self-consistent with spin–orbit coupling, with no atom moved.", "The crystal has an inversion, which with time reversal keeps every level twofold, so no band's spins are split.", "Coordinates of k are in the reciprocal axes of the conventional cell."], "caution": "The crystal's structure or ground state is in some doubt; see the notes after the results.", "values": {"r²SCAN_gap_without_the_coupling_eV": 1.14, "r²SCAN_gap_with_the_coupling_eV": 1.14, "valence_top_at": "zone-boundary point k = (0, 0, 0.5)", "conduction_bottom_at": "Γ", "valence_spin_splitting_meV": 0, "valence_spin_splitting_coefficient_α_eV_Å": 0, "conduction_spin_splitting_meV": 0, "conduction_spin_splitting_coefficient_α_eV_Å": 0}, "structure": {"cell": {"a": 9.591, "b": 12.799, "c": 15.792, "alpha": 81.33, "beta": 81.81, "gamma": 70.79}, "sites": [["Cs", "2i", 0.0179, 0.1354, 0.4597], ["Cs", "2i", 0.0368, 0.1495, 0.9099], ["Cs", "2i", 0.0816, 0.5172, 0.1914], ["Cs", "2i", 0.1, 0.168, 0.1848], ["Cs", "2i", 0.2404, 0.2758, 0.6441], ["Cs", "2i", 0.2532, 0.8331, 0.265], ["Cs", "2i", 0.2674, 0.8165, 0.885], ["Cs", "2i", 0.2892, 0.5449, 0.7551], ["Cs", "2i", 0.3531, 0.2649, 0.3257], ["Cs", "2i", 0.3878, 0.6662, 0.5178], ["Cs", "2i", 0.4256, 0.5996, 0.0852], ["Cs", "2i", 0.4584, 0.0156, 0.7985], ["In", "2i", 0.1385, 0.5257, 0.4375], ["In", "2i", 0.1679, 0.3958, 0.9874], ["In", "2i", 0.3621, 0.9891, 0.5734], ["In", "2i", 0.4199, 0.1459, 0.9906], ["P", "2i", 0.037, 0.5797, 0.588], ["P", "2i", 0.103, 0.613, 0.9618], ["P", "2i", 0.1523, 0.9892, 0.6806], ["P", "2i", 0.3061, 0.2837, 0.8573], ["P", "2i", 0.3041, 0.9788, 0.0396], ["P", "2i", 0.3499, 0.5448, 0.3398], ["P", "2i", 0.3643, 0.2956, 0.0994], ["P", "2i", 0.4053, 0.9521, 0.417]], "relaxed_in": "r²SCAN+rVV10", "starting_structure": "a calculated one from the Materials Project"}, "ground_state": {"method": "r²SCAN+rVV10", "program": "dft", "energy_above_hull_meV_per_atom": 0, "magnetic_order": "none"}, "notes_on_the_results": {"notes": ["Without the coupling, neither edge is a threefold level that lies clear of the other bands, so no split-off energy is given.", "The remaining notes are on the crystal's structure and ground state.", "At its size, the gap in r²SCAN+rVV10 is typically 20 to 40% too narrow, by our tests, and can be under half the real one."]}, "run_times": {"this_property": ["r²SCAN single point, 2 runs (48 atoms): 26 s (24 k-points) and 36 s (8 k-points) on 16 vCPUs.", "r²SCAN single point with band energies, 2 runs (48 atoms, 8 k-points): 72 s (bands at 29 k-points) and 3.1 min (bands at 60 k-points) on 16 vCPUs (Intel Xeon).", "r²SCAN+SOC single point with band energies (48 atoms, 8 k-points, with a search for the band edges over many further k-points): 3.9 min on 16 vCPUs (Intel Xeon).", "Together these used 2.5 vCPU-hours."]}}